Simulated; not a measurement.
{"formula": "NaAgNpCl6", "space_group": "P-31c", "property": "band gap", "method": {"name": "HSE06, without phonons or spin–orbit coupling", "program": "dft", "known_error": "We have no test on such magnets, and in our tests on four magnetic dioxides of actinides HSE06 missed the measured gap by 0.3 eV on average."}, "notes": ["The least direct gap is taken within one spin.", "HSE06's band edges were sought on its k-mesh, at points where the ground state's bands lie at or near their edges, and where its own levels pointed to a narrower gap. So a place that symmetry doesn't fix is usually taken from those bands, and is only rough.", "Spin–orbit coupling, which is left out, splits a partly filled f shell, and may change this gap markedly.", "Coordinates of k are in the reciprocal axes of the conventional cell.", "The remaining notes are on the crystal's structure and ground state.", "A partly filled 5f shell has several states in r²SCAN, and a calculation can end in one that is up to 0.1 eV per atom above the lowest, with another gap and another ranking of the magnetic orders.", "The ground state's moments on neptunium are the spins alone, without the orbital moments that spin–orbit coupling brings. The real moments on neptunium, and their order, may be quite different, or they may vanish.", "r²SCAN puts the filled 5f levels of neptunium too high and the empty ones too low, so the real gap may be much wider than r²SCAN's, as it was by 1.5 to 2 eV in our tests of three dioxides.", "r²SCAN+rVV10 can choose the wrong magnetic order, or give one to a crystal that really has none."], "caution": "The crystal's structure or ground state is in some doubt; see the notes after the results.", "structure": {"cell": {"a": 6.769, "c": 11.813}, "sites": [["Na", "2c", "1/3", "2/3", 0.25], ["Ag", "2b", 0, 0, 0], ["Np", "2d", "2/3", "1/3", 0.25], ["Cl", "12i", 0.0156, 0.348, 0.6246]], "relaxed_in": "r²SCAN+rVV10", "starting_structure": "a calculated one from the Alexandria database"}, "values": {"band_gap_eV": 3.08, "gap_type": "between opposite spins", "valence_top_at": "M", "conduction_bottom_at": "near k = (0.33, 0.33, 0.33)", "least_direct_gap_eV": 3.12, "least_direct_gap_at": "L", "band_gap_with_spin_orbit_eV": null}, "ground_state": {"method": "r²SCAN+rVV10", "program": "dft", "energy_above_hull_meV_per_atom": 3, "band_gap_eV": 1.57, "band_gap_with_spin_orbit_eV": 1.44, "magnetic_order": "ferromagnetic", "kind_of_order_is_decided_in_this_method": false}, "notes_on_the_results": {"notes": ["The valence top is in the minority spin, and the conduction bottom in the other.", "HSE06 with spin–orbit coupling isn't set up here for magnets. The change that the coupling makes in r²SCAN+rVV10 would leave a gap of 2.95 eV, but what it does to this partly filled shell there needn't hold in HSE06.", "The remaining notes are on the crystal's structure and ground state.", "The magnetic order is undecided, since the lowest states are too close to rank with confidence."]}, "run_times": {"this_property": ["HSE06 single point with band energies, 2 runs (18 atoms, 18 k-points, bands at 5 k-points, spin-polarised): 6.2 to 7.9 min each on 16 vCPUs (Intel Xeon).", "PBEsol+U single point, 2 runs (18 atoms, 12 k-points, spin-polarised): 30 to 65 s each on 4 vCPUs (Intel Xeon).", "PBEsol+U single point (18 atoms, 12 k-points, spin-polarised): 42 s on 16 vCPUs (Intel Xeon).", "PBEsol+U search for the lowest filling of the orbitals (18 atoms, 12 k-points, spin-polarised, light settings): 6.2 min on 4 vCPUs (Intel Xeon).", "Together these used 4.5 vCPU-hours."]}}